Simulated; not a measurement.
{"formula": "Co3Al", "space_group": "Fm-3m", "property": "optical response and colour of a metal", "method": {"name": "r²SCAN", "program": "dft", "known_error": "In our tests on 21 metals, its reflectance near 633 nm missed the measured one by 4 percentage points in the median, but by 19 to 28 in copper, TiN and AuAl₂, and in an earlier test by 38 in VN."}, "notes": ["The spectrum is that of independent particles, without local fields or spin–orbit coupling. The free electrons' damping isn't calculated, but taken as 0.1 eV. The transitions between bands are smeared by 0.1 eV, and their lifetimes, which would smooth peaks and dips, are left out.", "A reflectance is a flat surface's at normal incidence, and the colour is that of its mirror reflection in daylight. They and ε are means over polarisations. The film is free-standing and has that mean ε, and the sunlight is AM1.5G. The sphere is far smaller than the wavelength, and a value for a range is a mean over photon energy.", "These are the figures of the magnetic order that is given, and can change much with that order. The plasma energy and colour can be far off if the moments are false.", "The lowest plasmon is taken as the first energy at which ε₁ rises through zero with an ε₂ under 2, or under 5 if that zero is sharp. The strongest peak of energy loss can lie far higher. Over 8 eV ε₁ often grazes zero, so the plasmon can be many eV wide, and another zero could have counted. Its energy hasn't been tested against measurement.", "The remaining notes are on the crystal's structure and ground state.", "r²SCAN puts the magnetic metals Cr, Fe and Co too low in energy beside many of their compounds, so one that has been made can seem unstable, most of all where that element is among its competing phases.", "r²SCAN can give a metal moments that are too large, or that the real one lacks, and can choose the wrong order."], "caution": "The crystal's structure or ground state is in some doubt; see the notes after the results.", "values": {"unscreened_plasma_energy_of_free_electrons_eV": 6.97, "lowest_plasmon_eV": 17.51, "interband_onset_eV": null, "reflectance_percent": {"450 nm": 51, "550 nm": 64, "633 nm": 77, "650 nm": 77}, "permittivity_at_633_nm": {"ε1": -18, "ε2": 14}, "interband_ε2": {"0.5 eV": 14, "0.75 eV": 9.7, "1 eV": 25, "1.25 eV": 30, "1.5 eV": 24, "2 eV": 12, "3 eV": 9.7, "5 eV": 6.4}, "plasmonic_quality_−ε1/ε2_at_633_nm": 1.3, "colour_CIELAB": {"L*": 84, "a*": 6, "b*": 13, "C*": 14}, "sunlight_absorbed_by_an_opaque_piece_percent": 32, "daylight_through_a_10_nm_film_percent": 34, "absorption_of_a_small_sphere_in_water_um2_per_um3": {"400 to 700 nm": 21, "700 to 1350 nm": 4.3}, "mean_interband_ε2_from_800_to_2500_nm": 20}, "structure": {"cell": {"a": 5.656}, "sites": [["Co", "4a", 0, 0, 0], ["Co", "8c", 0.25, 0.25, 0.25], ["Al", "4b", 0.5, 0.5, 0.5]], "relaxed_in": "r²SCAN", "starting_structure": "a calculated one from the Alexandria database"}, "ground_state": {"method": "r²SCAN", "program": "dft", "energy_above_hull_meV_per_atom": 43, "magnetic_order": "ferromagnetic"}, "notes_on_the_results": {"notes": ["The mean ε₁ first rises through zero at 4.21 eV, but with an ε₂ of 6.9 that is too damped to count as a plasmon. The lowest zero that is sharp, or has little loss, is the plasmon at 17.51 eV.", "Up to 8 eV, the mean ε₂ of the transitions between bands has local peaks of 34 at 1.2 eV and 32 at 1.7 eV. It is already over 1 at 0.3 eV, the lowest energy that is looked at, so no onset is given. A clear window, in which it stays under 1 just above the plasmon, is looked for only where the plasmon lies under 5 eV.", "The absorption of a small sphere of it in water has no strong, clear peak between 0.5 and 5 eV, but rises to 70 μm² per μm³ by 5 eV. The sphere's plasmon needs ε₁ near −3.5 and a small ε₂.", "The remaining notes are on the crystal's structure and ground state.", "Learned potentials relaxed some other structures of this formula and put them higher, and DFT didn't calculate them, so one may still be lower."]}, "run_times": {"this_property": ["r²SCAN single point with independent-particle optics (4 atoms, 17×17×17 k-mesh, 31 empty bands, spin-polarised): 1.9 min on 4 vCPUs (AMD EPYC)."]}}